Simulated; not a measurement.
{"film": "amorphous InGaZnO₄ of low density (5.53 g/cm³)", "defect": "one added H", "method": "Plane-wave PAW DFT in VASP 6.6.1, with the potentials In_d, Ga_d_GW, Zn, O and H, at 450 eV, in a periodic amorphous cell of about 72 metal atoms, made self-consistent at the one k-point (¼, ¼, ¼). Each run begins with a rough one in PBEsol, which in a charged cell gives a BRMIX warning, as it starts from neutral atoms. Every run is a single point at a structure that r²SCAN relaxed in our DFT code, in a cell that a learned potential had quenched. A defect's structure is a minimum from a search about one site. It needn't be the lowest there, nor its charge the stable one. The cell has one defect for about 100 O, and a uniform background cancels any charge. Its O are matched to the perfect film's by the least movement, which also names any vacant site, and a distance from the defect is from the nearest of that site and its H. r²SCAN and LAK are meta-GGAs, and HSE06 is a screened hybrid. A hyperfine coupling, as ESR or ENDOR sees it, is between the cell's one unpaired electron and a nucleus, with the atoms at rest, scalar relativity and no spin–orbit coupling. It has an isotropic (Fermi contact) part and a dipolar one, and its principal values include both. The core's polarisation is included for O, and left out for the metals. The nuclear g-factors are 5.586 for ¹H, −0.758 for ¹⁷O, 1.231 for ¹¹⁵In, 1.344 for ⁶⁹Ga and 0.350 for ⁶⁷Zn, from PySCF's table. An atom's spin is that within its own sphere, so the atoms' spins add up to less than one, and H's small sphere holds only about 37% of a neutral H atom's. The spread is the share of the atoms over which the spin lies, by the participation ratio of their spins' sizes. The pattern's standard deviation is that in field of all the ESR lines together, resolved splittings included, from the couplings of all the cell's In, Ga and H, taken as those isotopes, over all directions, at a g of 2 and in a much greater field. It isn't one line's width, and where one nucleus gives most of it, ESR may see separate lines. In, Ga and Zn count as bonded to O within 2.65, 2.35 and 2.5 Å, and to H within 2.45, 2.2 and 2.25, and H to O within 1.3.", "film's_making": "The film is modelled by 8 cubic, periodic and stoichiometric cells of 168 atoms, with no surface and no hydrogen of their own. A learned potential cooled each from a melt, at 10 K/ps from 1,900 to 700 K, in a swollen box that it then released, which left it less dense, with wider voids. r²SCAN relaxed the cells to zero pressure, though a cube keeps a shear stress of about 1 GPa, and aged them: it put a vacancy (neutral, and +2) or a proton at each O, or a hydride beside each metal atom, relaxed, undid that and relaxed again, and kept any form that was over 0.04 eV lower with no O–O or metal–metal bond. A wider search can still find lower ones. A sputtered or ALD film isn't made so, and its structure may differ.", "known_errors": "Such a form is almost never the stable one, and many sites have none. Of about 2,100, 99% lay over the mean of the two neighbouring charges in HSE06, and a neutral H atom by 1.7 to 3.2 eV. In eight small radicals in r²SCAN, each element's largest principal values were on average within 3% of those of PySCF with all electrons. In another, whose spin lies in a p orbital of O, r²SCAN's isotropic part there was 50% too large, and HSE06's 4%. At a Zn with spin in its d shell, the core's term that is left out can exceed the isotropic coupling. In six defects' cells in r²SCAN, four k-points moved the largest isotropic coupling by at most 3%, though in three the gap closed, so a larger cell, which wasn't tried, might not hold the electron so. LAK's and HSE06's values are at r²SCAN's structure, and would differ at their own. No second code has repeated a film.", "lab_check": "Against the largest principal values at ten nuclei, of interstitial Zn in ZnSe, H in CaF₂, muonium in MgO and the radicals ZnH, GaO and InO, HSE06's median miss was 5%, with eight within 30%, which passes our bars of 15% and three quarters. r²SCAN's was 5%, and LAK's 6%. But the only Ga and In among them, in GaO and InO, were 46 and 68% too small in HSE06, 30 and 44% in r²SCAN, and 10 and 12% in LAK. We found no measured coupling of a vacancy, or in a film.", "series": "Hyperfine couplings: added H atoms in amorphous InGaZnO₄ of low density (5.53 g/cm³)", "cell": {"name": "cell 7, site 147", "atoms_with_no_defect": "In24 Ga24 Zn24 O96", "side_Å": 13.14, "film's_density_g/cm³": 5.53}, "charge": "0", "hydrogen_is": "H on metal", "electrons": "one fewer than O²⁻, OH⁻, H⁻ and H₂ need, as with a neutral H atom or a hole on O", "spin's_spread": {"r²SCAN": 0.041, "LAK": 0.042, "HSE06": 0.034}, "atom_with_the_most_spin_in_its_sphere": {"r²SCAN": "H 168", "LAK": "H 168", "HSE06": "H 168"}, "nuclei,_which_are_any_H_and_the_atoms_with_the_most_spin_or_contact_density": [{"nucleus": "¹H of atom 168", "neighbours_(and_how_many_O_each_metal_has)": "Zn at 1.79 Å (4 O), Zn at 1.82 Å (4 O); nearest O at 2.42 and 2.57 Å", "spin_in_s,_p_and_d": {"r²SCAN": "0.233 0.001 0.000", "LAK": "0.233 0.001 0.000", "HSE06": "0.265 0.000 0.000"}, "isotropic_coupling_MHz": {"r²SCAN": 900, "LAK": 894, "HSE06": 1005}, "principal_values_MHz": {"r²SCAN": [898, 899, 902], "LAK": [892, 894, 896], "HSE06": [1003, 1004, 1007]}}, {"nucleus": "¹⁷O of atom 142", "neighbours_(and_how_many_O_each_metal_has)": "Zn at 1.98 Å (4 O), Zn at 2.02 Å (4 O), In at 2.17 Å (5 O), In at 2.18 Å (6 O)", "from_the_defect_Å": 2.42, "in_the_perfect_film": "Zn at 1.98 Å (4 O), Zn at 2.00 Å (4 O), In at 2.16 Å (5 O), In at 2.20 Å (6 O)", "moved_from_there_Å": 0.07, "spin_in_s,_p_and_d": {"r²SCAN": "0.005 0.074 0.000", "LAK": "0.005 0.078 0.000", "HSE06": "0.005 0.071 0.000"}, "isotropic_coupling_MHz": {"r²SCAN": -39.9, "LAK": -43.8, "HSE06": -37.7}, "principal_values_MHz": {"r²SCAN": [-25.7, -25.9, -68.2], "LAK": [-29.7, -30.0, -71.6], "HSE06": [-23.9, -24.1, -65.2]}}, {"nucleus": "¹⁷O of atom 147", "neighbours_(and_how_many_O_each_metal_has)": "Ga at 1.82 Å (4 O), Zn at 1.87 Å (4 O), Zn at 1.98 Å (4 O)", "from_the_defect_Å": 2.62, "in_the_perfect_film": "Ga at 1.82 Å (4 O), Zn at 1.87 Å (4 O), Zn at 1.98 Å (4 O)", "moved_from_there_Å": 0.06, "spin_in_s,_p_and_d": {"r²SCAN": "0.003 0.070 0.000", "LAK": "0.003 0.073 0.000", "HSE06": "0.003 0.065 0.000"}, "isotropic_coupling_MHz": {"r²SCAN": -24.2, "HSE06": -22.0}, "principal_values_MHz": {"r²SCAN": [-10.4, -10.6, -51.6], "LAK": [-14.2, -14.3, -54.2], "HSE06": [-9.1, -9.3, -47.6]}}, {"nucleus": "⁶⁷Zn of atom 51", "neighbours": "O at 1.91, 2.01, 2.02 and 2.12 Å; H at 1.79 Å; nearest metal In at 3.04 Å", "from_the_defect_Å": 1.79, "in_the_perfect_film": "O at 1.90, 1.97, 2.00 and 2.10 Å; nearest metal In at 2.99 Å", "moved_from_there_Å": 0.14, "spin_in_s,_p_and_d": {"r²SCAN": "-0.010 0.006 0.069", "LAK": "-0.011 0.004 0.073", "HSE06": "-0.010 0.009 0.058"}, "isotropic_coupling_MHz": {"r²SCAN": -47.3, "LAK": -48.6, "HSE06": -46.5}, "principal_values_MHz": {"r²SCAN": [-29.4, -49.9, -62.4], "LAK": [-30.0, -51.3, -64.5], "HSE06": [-29.4, -50.3, -60.0]}}, {"nucleus": "⁶⁷Zn of atom 68", "neighbours": "O at 1.87, 1.91, 2.09 and 2.35 Å; H at 1.82 Å; nearest metal Ga at 3.08 Å", "from_the_defect_Å": 1.82, "in_the_perfect_film": "O at 1.87, 1.92, 2.09 and 2.15 Å; nearest metal In at 3.03 Å", "moved_from_there_Å": 0.21, "spin_in_s,_p_and_d": {"r²SCAN": "-0.011 0.010 0.064", "LAK": "-0.012 0.009 0.067", "HSE06": "-0.011 0.012 0.055"}, "isotropic_coupling_MHz": {"r²SCAN": -52.4, "LAK": -52.9, "HSE06": -53.5}, "principal_values_MHz": {"r²SCAN": [-36.0, -53.0, -68.1], "LAK": [-36.0, -53.4, -69.3], "HSE06": [-37.3, -55.5, -67.8]}}, {"nucleus": "¹¹⁵In of atom 19", "neighbours": "O at 2.07, 2.09, 2.22, 2.32, 2.35 and 2.39 Å; nearest metal Ga at 2.91 Å", "from_the_defect_Å": 3.73, "in_the_perfect_film": "O at 2.08, 2.09, 2.22, 2.34, 2.34 and 2.37 Å; nearest metal Ga at 2.90 Å", "moved_from_there_Å": 0.04, "spin_in_s,_p_and_d": {"r²SCAN": "-0.001 -0.001 0.000", "LAK": "-0.001 -0.001 0.000", "HSE06": "-0.001 -0.001 0.000"}, "isotropic_coupling_MHz": {"r²SCAN": -14.6, "LAK": -21.7, "HSE06": -16.4}, "principal_values_MHz": {"r²SCAN": [-14.3, -14.6, -14.9], "LAK": [-21.2, -21.9, -22.0], "HSE06": [-16.2, -16.3, -16.8]}}, {"nucleus": "¹¹⁵In of atom 12", "neighbours": "O at 2.05, 2.11, 2.16, 2.18, 2.24 and 2.36 Å; nearest metal Zn at 2.98 Å", "from_the_defect_Å": 4.3, "in_the_perfect_film": "O at 2.05, 2.11, 2.16, 2.20, 2.23 and 2.37 Å; nearest metal Zn at 2.97 Å", "moved_from_there_Å": 0.01, "spin_in_s,_p_and_d": {"r²SCAN": "-0.001 0.000 0.001", "LAK": "-0.001 0.000 0.001", "HSE06": "-0.001 0.000 0.001"}, "isotropic_coupling_MHz": {"r²SCAN": -21.1, "LAK": -21.8, "HSE06": -19.8}, "principal_values_MHz": {"r²SCAN": [-18.2, -22.3, -22.8], "LAK": [-18.8, -23.0, -23.5], "HSE06": [-17.1, -21.0, -21.2]}}], "ESR_pattern's_standard_deviation_mT": {"whole": {"r²SCAN": 16.5, "LAK": 16.5, "HSE06": 18.3}, "without_the_nucleus_that_adds_most": {"r²SCAN": 3.7, "LAK": 4.2, "HSE06": 3.6}}, "run_times": ["r²SCAN single point with spin, and hyperfine couplings, in VASP (169 atoms): 1,177 s on 16 vCPUs (Intel Xeon).", "LAK single point with spin, and hyperfine couplings, in VASP (169 atoms): 3,025 s on 16 vCPUs (AMD EPYC).", "HSE06 single point with spin, and hyperfine couplings, in VASP (169 atoms): 4,555 s on 32 vCPUs (Intel Xeon)."]}